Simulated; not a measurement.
{"formula": "CdZnPdF6", "space_group": "P-31c", "property": "altermagnetism and spin splitting", "method": {"name": "r²SCAN", "program": "dft", "known_error": "Its classing of a given order agreed with a second analysis for all 137 antiferromagnets in our tests, so it is as sure as the calculated order and structure."}, "notes": ["The remaining notes are on the crystal's structure and ground state.", "r²SCAN can choose the wrong magnetic order, or give one to a crystal that really has none."], "caution": "The crystal's structure or ground state is in some doubt; see the notes after the results.", "structure": {"cell": {"a": 5.438, "c": 9.419}, "sites": [["Cd", "2b", 0, 0, 0], ["Zn", "2c", "1/3", "2/3", 0.25], ["Pd", "2d", "2/3", "1/3", 0.25], ["F", "12i", 0.0206, 0.3529, 0.1325]], "relaxed_in": "r²SCAN", "starting_structure": "a calculated one from the Alexandria database"}, "values": {"is_altermagnet": false, "largest_spin_moment_within_a_sphere_μB": 1.43}, "ground_state": {"method": "r²SCAN", "program": "dft", "energy_above_hull_meV_per_atom": 36, "magnetic_order": "antiferromagnetic"}, "notes_on_the_results": {"notes": ["In the calculated order, spins are parallel out to 5.44 Å, and opposed in all of the Pd–Pd pairs at 5.66 Å and in all at 7.85 Å. The real crystal's pattern can be another.", "It isn't an altermagnet, since an inversion takes one spin's atoms to the other's, which makes the two spins' bands the same at every k-point. None of the orders that were searched is one.", "The remaining notes are on the crystal's structure and ground state.", "Without a U, the gap in r²SCAN of a compound with moments on an open d shell can be several times too narrow."]}}